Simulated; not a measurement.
{"formula": "Li3HoSb2", "space_group": "P-3m1", "property": "plasma frequency and Fermi velocity", "method": {"name": "r²SCAN", "program": "Our DFT code and BoltzTraP2 26.3.1", "known_error": "In our tests on 28 metals, its plasma frequencies missed the measured ones by 13% in the median and were mostly too high, most of all in the magnets Fe and FeSn, at 1.7 and 2.6 times the measured."}, "notes": ["The remaining notes are on the crystal's structure and ground state.", "Ho is calculated as trivalent, with its 4f electrons held in the core, so their moment and levels are left out. Its PAW file is pslibrary's, regenerated with an added f projector that was set by agreement with VASP.", "The ground state's values with spin–orbit coupling are our DFT code's without it, plus the changes that VASP finds in r²SCAN, since our DFT code can't add it with our PAW files that hold 4f electrons in the core."], "caution": "Some of these results are doubtful; see the notes after them.", "values": {"plasma_frequency_eV": null, "rms_fermi_velocity_1e5_m_per_s": null, "resistivity_times_mean_free_path_1e-16_ohm_m2": null}, "structure": {"cell": {"a": 4.519, "c": 7.15}, "sites": [["Li", "1a", 0, 0, 0], ["Li", "2d", "1/3", "2/3", 0.1478], ["Ho", "1b", 0, 0, 0.5], ["Sb", "2d", "1/3", "2/3", 0.7469]], "relaxed_in": "r²SCAN", "starting_structure": "a calculated one from the Materials Project"}, "ground_state": {"method": "r²SCAN", "program": "our DFT code", "energy_above_hull_meV_per_atom": 0, "magnetic_order_without_4f_moments": "none"}, "notes_on_the_results": {"notes": ["BoltzTraP2 interpolated the bands from 1410 irreducible k-points. The sums over the Fermi surface are at 300 K, without spin–orbit coupling. The plasma frequency is Drude's, unscreened. All electrons are taken to have one mean free path λ, which isn't calculated. Correlations that make electrons heavier are left out. The figures below failed a check, so they are only a guide, and aren't given as values.", "The plasma frequency is 0.19 eV in the ab plane and 0.29 along c, with a root mean square of 0.23. The root-mean-square velocity is 2.41 × 10⁵ m/s.", "The resistivity times λ is 3200 × 10⁻¹⁶ Ω m² in the ab plane and 1700 along c, with a harmonic mean of 2500. A product of over 999 isn't given as a value, since it is only rough, and the k-mesh's noise can make it far too low.", "With under 0.02 states per eV and atom at the Fermi level the sums are unsure, since the k-meshes may miss or misjudge such small pockets of carriers. The valence and conduction bands overlap by next to nothing, if at all, so the number of carriers depends strongly on the temperature.", "A plasma frequency under 0.2 eV may be mostly the k-mesh's noise.", "The remaining notes are on the crystal's structure and ground state.", "The ground state's bands, in r²SCAN, touch or overlap only slightly, and that functional can close a real gap."]}, "run_times": {"this_property": ["Our DFT code, r²SCAN single point with band energies, 2 runs (6 atoms, 450 k-points): 9 s (bands at 80 k-points) and 14 s (bands at 211 k-points) on 4 vCPUs (AMD EPYC).", "Our DFT code, r²SCAN single point with band energies, 5 runs (6 atoms, 450 k-points): from 8 s (bands at 320 k-points) to 12 s (bands at 1,410 k-points) on 16 vCPUs, summing to 48 s.", "BoltzTraP2, band interpolation and Boltzmann transport, 4 runs (6 atoms, 4 bands): from 3 s (80 irreducible k-points) to 12 s (1,410 irreducible k-points) on 4 vCPUs (AMD EPYC), summing to 23 s.", "Together these used 16 vCPU-minutes."]}}